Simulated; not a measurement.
{"formula": "Rh7Zn", "space_group": "Fm-3m", "property": "plasma frequency and Fermi velocity", "method": {"name": "r²SCAN", "program": "The DFT code and BoltzTraP2 26.3.1", "known_error": "In our tests on 28 metals, its plasma frequencies missed the measured ones by 13% in the median and were mostly too high, most of all in the magnets Fe and FeSn, at 1.7 and 2.6 times the measured."}, "notes": ["BoltzTraP2 interpolated the bands from 165 irreducible k-points. The sums over the Fermi surface are at 300 K, without spin–orbit coupling. The plasma frequency is Drude's, unscreened. All electrons are taken to have one mean free path λ, which isn't calculated. Correlations that make electrons heavier are left out."], "values": {"plasma_frequency_eV": 7.35, "rms_fermi_velocity_1e5_m_per_s": 5.61, "resistivity_times_mean_free_path_1e-16_ohm_m2": 5.44}, "structure": {"cell": {"a": 7.59}, "sites": [["Rh", "4a", 0, 0, 0], ["Rh", "24d", 0, 0.25, 0.25], ["Zn", "4b", 0.5, 0.5, 0.5]], "relaxed_in": "r²SCAN", "starting_structure": "a calculated one from the Alexandria database"}, "ground_state": {"method": "r²SCAN", "program": "dft", "energy_above_hull_meV_per_atom": 15, "magnetic_order": "none"}, "notes_on_the_results": {"notes": ["On their own k-mesh, these sums have 0.90 states per eV and atom at the Fermi level."]}, "run_times": {"this_property": ["r²SCAN single point with band energies, 3 runs (8 atoms, 432 k-points): from 8 s (bands at 35 k-points) to 16 s (bands at 165 k-points) on 4 vCPUs (AMD EPYC), summing to 34 s.", "r²SCAN single point with band energies, 2 runs (8 atoms, 432 k-points, bands at 320 k-points): 10 to 11 s each on 16 vCPUs (AMD EPYC).", "BoltzTraP2, band interpolation and Boltzmann transport, 3 runs (8 atoms, 15 bands): from 13 s (165 irreducible k-points) to 16 s (72 irreducible k-points) on 4 vCPUs (AMD EPYC), summing to 45 s.", "Together these used 11 vCPU-minutes."]}}